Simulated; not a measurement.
{"material": "Tl(0001) on GaN(10−10) (wurtzite structure)", "family": "metal films on covalent crystals", "design": {"metal": "Tl(0001)", "substrate": "GaN(10-10)"}, "interface": "Tl(0001) on GaN(10−10) (wurtzite structure)", "metal_structure": "hcp", "model": "A clean film on a clean face, at 0 K. It is strained to a common cell with at least six of its atoms to a layer, and never to a smaller one or a multiple of that, even where the two lattices match, so it usually meets the face at many different sites. The work of adhesion is the work to part them, or twice the metal's surface energy if that is less. The contact angle follows from it by the Young–Dupré equation.", "method": "r²SCAN+rVV10 with PAW at 450 eV, in the DFT code. The learned potential PET-MAD searched for the face's reconstruction and the film's placing, and DFT relaxed the lowest that it found, with the ceramic's lower half held and the film's outer layers rigid. There is no dipole correction. Each material's crystal and surface energy, and an insulator's band edges, were calculated once beforehand, and aren't among this design's timed runs.", "check_against_measurements": {"summary": "This method failed its check. The work of adhesion was compared with published wetting, mostly read at second hand. Nearly all is of liquid drops, whose works were divided by 0.78, the median ratio of the liquids' measured tensions to the calculated surface energies. On 27 pairs, changes were 0.65 J/m² off, where 0.45 was allowed and predicting none gives 0.61, and the values were 0.7 J/m² too high on average, perhaps because the measured faces were oxidised. Changes of metal on one crystal were 0.44 off, against 0.70, and changes of crystal 0.92, against 0.36. The angle was not scored, and the height and the barrier are unchecked. Only six of the listed crystals were compared, and no film of Sb, Bi or a compound.", "properties": {}}, "work_of_adhesion_J_per_m2": 0.94, "work_to_part_J_per_m2": 0.99, "work_to_part_before_sides_relax_J_per_m2": 1.29, "work_to_part_by_PET_MAD_J_per_m2": 0.74, "given_back_as_sides_relax_J_per_m2": {"film": 0.07, "ceramic": 0.23}, "contact_angle_degrees": 0, "metal_surface_energy_J_per_m2": 0.47, "ceramic_surface_energy_mean_of_both_faces_J_per_m2": 2.07, "first_layer_above_highest_ceramic_atom_angstrom": 2.51, "first_layer_to_nearest_ceramic_atom": {"Tl–Ga": {"least_angstrom": 2.79, "mean_angstrom": 3.0, "film_atoms": 11, "film_atoms_near_the_least": 8, "near_means_within_angstrom": 0.35}, "Tl–N": {"least_angstrom": 2.45, "mean_angstrom": 2.88, "film_atoms": 11, "film_atoms_near_the_least": 7, "near_means_within_angstrom": 0.35}}, "in_the_top_angstrom_of_a_cell_of_the_bare_face": "2 N and 2 Ga", "area_angstrom2": 115.0, "film_principal_strains": [0.0645, -0.0684], "angle_as_laid_between_film_shortest_in_plane_bond_and_face_shortest_repeat_degrees": 23.9, "k_mesh": [4, 2, 1], "electron_barrier_with_HSE06_edges_eV": 1.22, "ceramic_HSE06_gap_on_its_mesh_eV": 3.25, "barrier_range_over_the_middle_atoms_eV": 0.36, "barrier_definition": "The bulk's HSE06 conduction edge, lined up on the electrostatic potential at the slab's middle atoms, less the slab's r²SCAN+rVV10 Fermi level. The range is the span of those atoms' line-ups. That span is between single sites of a thin, relaxed slab, and isn't the mean's error. In 173 test designs the innermost atoms alone moved the mean by at most about 0.25 eV.", "bulk_HSE06_and_r2SCAN_edges_seconds_on_16_CPUs": 12, "structure_relaxed_by_PET_MAD": {"cell_angstrom": [[3.176, 5.173, 0.0], [-15.881, 10.345, 0.0], [0.0, 0.0, 28.473]], "elements": ["Ga", "Ga", "Ga", "Ga", "Ga", "Ga", "Ga", "N", "N", "N", "N", "N", "N", "N", "Ga", "Ga", "Ga", "Ga", "Ga", "Ga", "Ga", "N", "N", "N", "N", "N", "N", "N", "Ga", "Ga", "Ga", "Ga", "Ga", "Ga", "Ga", "N", "N", "N", "N", "N", "N", "N", "Ga", "Ga", "Ga", "Ga", "Ga", "Ga", "Ga", "N", "N", "N", "N", "N", "N", "N", "Ga", "Ga", "Ga", "Ga", "Ga", "Ga", "Ga", "N", "N", "N", "N", "N", "N", "N", "Ga", "Ga", "Ga", "Ga", "Ga", "Ga", "Ga", "N", "N", "N", "N", "N", "N", "N", "Tl", "Tl", "Tl", "Tl", "Tl", "Tl", "Tl", "Tl", "Tl", "Tl", "Tl", "Tl", "Tl", "Tl", "Tl", "Tl", "Tl", "Tl", "Tl", "Tl", "Tl", "Tl", "Tl", "Tl", "Tl", "Tl", "Tl", "Tl", "Tl", "Tl", "Tl", "Tl", "Tl", "Tl", "Tl", "Tl", "Tl", "Tl", "Tl", "Tl", "Tl", "Tl", "Tl", "Tl"], "positions_angstrom": [[-12.706, 10.504, 5.717], [-9.53, 10.504, 5.717], [-6.354, 5.331, 5.717], [-6.354, 10.504, 5.717], [-3.177, 5.331, 5.717], [-0.001, 0.158, 5.717], [-0.001, 5.331, 5.717], [-12.707, 12.298, 5.5], [-9.53, 12.298, 5.5], [-6.354, 7.125, 5.5], [-9.53, 7.125, 5.5], [-3.178, 7.125, 5.5], [-0.002, 1.953, 5.5], [-0.002, 7.125, 5.5], [-11.118, 12.916, 6.298], [-11.118, 7.743, 6.298], [-4.766, 7.743, 6.298], [-7.942, 7.743, 6.298], [-1.59, 7.743, 6.298], [-14.295, 12.916, 6.298], [-1.59, 2.57, 6.298], [-14.294, 9.685, 6.34], [-11.118, 9.685, 6.34], [-4.765, 9.685, 6.34], [-7.942, 9.685, 6.34], [-4.765, 4.512, 6.34], [1.587, 4.512, 6.34], [-1.589, 4.512, 6.34], [-11.117, 10.354, 8.232], [-7.941, 10.354, 8.232], [-4.764, 5.181, 8.232], [-7.941, 5.181, 8.232], [-1.588, 5.181, 8.232], [-14.293, 10.354, 8.232], [1.588, 5.181, 8.232], [-11.117, 12.303, 8.232], [-7.941, 12.303, 8.232], [-4.764, 7.13, 8.232], [-7.941, 7.13, 8.232], [-1.588, 7.13, 8.232], [-14.293, 12.303, 8.232], [-1.588, 1.957, 8.232], [-12.701, 12.937, 9.101], [-9.531, 12.936, 9.102], [-6.352, 7.763, 9.109], [-9.527, 7.767, 9.1], [-3.181, 7.767, 9.098], [-0.003, 2.591, 9.102], [-3.171, 2.59, 9.1], [-12.707, 14.885, 9.119], [-12.705, 9.713, 9.119], [-6.353, 9.712, 9.121], [-9.531, 9.716, 9.123], [-6.354, 4.543, 9.124], [-0.0, 4.54, 9.121], [-3.177, 4.537, 9.117], [-12.703, 10.346, 10.993], [-9.534, 10.348, 11.006], [-6.353, 5.173, 11.011], [-6.358, 10.349, 10.998], [-3.191, 5.163, 10.997], [-12.721, 15.513, 10.997], [0.004, 5.165, 11.0], [-12.687, 12.291, 10.994], [-9.545, 12.296, 10.993], [-6.359, 7.119, 11.006], [-9.515, 7.122, 10.989], [-3.189, 7.106, 10.989], [-0.017, 1.942, 10.993], [0.016, 7.111, 10.996], [-11.114, 13.037, 11.816], [-11.115, 7.818, 11.773], [-4.766, 7.82, 11.821], [-7.939, 7.873, 11.786], [-1.588, 7.834, 11.711], [1.59, 2.638, 11.756], [-1.586, 2.672, 11.834], [-14.298, 9.748, 11.856], [-11.123, 9.7, 11.851], [-4.771, 9.709, 11.85], [-7.945, 9.748, 11.866], [-4.771, 4.525, 11.848], [1.583, 4.517, 11.853], [-1.594, 4.559, 11.856], [-1.721, 8.981, 14.47], [1.454, 10.756, 14.147], [1.402, 7.483, 14.731], [-4.842, 10.286, 14.218], [-1.744, 12.188, 14.641], [-8.101, 11.396, 14.218], [-5.034, 13.43, 14.729], [-8.199, 18.213, 14.758], [-8.088, 15.028, 14.306], [-11.276, 19.786, 14.374], [-11.286, 16.221, 14.117], [-0.238, 10.261, 17.27], [-0.295, 6.951, 17.459], [2.914, 8.839, 17.362], [-3.443, 11.687, 17.444], [-3.458, 8.381, 17.414], [-6.68, 13.087, 17.47], [-3.415, 15.007, 17.214], [-9.779, 14.508, 17.278], [-6.601, 16.384, 17.37], [-12.949, 15.882, 17.311], [-9.847, 17.757, 17.48], [-1.72, 8.828, 20.214], [1.456, 10.709, 20.214], [1.456, 7.418, 20.214], [-4.896, 10.239, 20.214], [-1.72, 12.12, 20.214], [-8.072, 11.65, 20.214], [-4.896, 13.531, 20.214], [-8.072, 18.233, 20.214], [-8.072, 14.942, 20.214], [-11.248, 19.644, 20.214], [-11.248, 16.352, 20.214], [-0.661, 10.553, 22.973], [-0.661, 7.261, 22.973], [2.515, 9.142, 22.973], [-3.837, 11.963, 22.973], [-3.837, 8.672, 22.973], [-7.014, 13.374, 22.973], [-3.837, 15.255, 22.973], [-10.19, 14.785, 22.973], [-7.014, 16.666, 22.973], [-13.366, 16.196, 22.973], [-10.19, 18.077, 22.973]]}, "structure_relaxed_by_DFT": {"cell_angstrom": [[3.176, 5.173, 0.0], [-15.881, 10.345, 0.0], [0.0, 0.0, 28.473]], "elements": ["Ga", "Ga", "Ga", "Ga", "Ga", "Ga", "Ga", "N", "N", "N", "N", "N", "N", "N", "Ga", "Ga", "Ga", "Ga", "Ga", "Ga", "Ga", "N", "N", "N", "N", "N", "N", "N", "Ga", "Ga", "Ga", "Ga", "Ga", "Ga", "Ga", "N", "N", "N", "N", "N", "N", "N", "Ga", "Ga", "Ga", "Ga", "Ga", "Ga", "Ga", "N", "N", "N", "N", "N", "N", "N", "Ga", "Ga", "Ga", "Ga", "Ga", "Ga", "Ga", "N", "N", "N", "N", "N", "N", "N", "Ga", "Ga", "Ga", "Ga", "Ga", "Ga", "Ga", "N", "N", "N", "N", "N", "N", "N", "Tl", "Tl", "Tl", "Tl", "Tl", "Tl", "Tl", "Tl", "Tl", "Tl", "Tl", "Tl", "Tl", "Tl", "Tl", "Tl", "Tl", "Tl", "Tl", "Tl", "Tl", "Tl", "Tl", "Tl", "Tl", "Tl", "Tl", "Tl", "Tl", "Tl", "Tl", "Tl", "Tl", "Tl", "Tl", "Tl", "Tl", "Tl", "Tl", "Tl", "Tl", "Tl", "Tl", "Tl"], "positions_angstrom": [[-12.706, 10.504, 5.717], [-9.53, 10.504, 5.717], [-6.354, 5.331, 5.717], [-6.354, 10.504, 5.717], [-3.177, 5.331, 5.717], [-0.001, 0.158, 5.717], [-0.001, 5.331, 5.717], [-12.707, 12.298, 5.5], [-9.53, 12.298, 5.5], [-6.354, 7.125, 5.5], [-9.53, 7.125, 5.5], [-3.178, 7.125, 5.5], [-0.002, 1.953, 5.5], [-0.002, 7.125, 5.5], [-11.118, 12.916, 6.298], [-11.118, 7.743, 6.298], [-4.766, 7.743, 6.298], [-7.942, 7.743, 6.298], [-1.59, 7.743, 6.298], [-14.295, 12.916, 6.298], [-1.59, 2.57, 6.298], [-14.294, 9.685, 6.34], [-11.118, 9.685, 6.34], [-4.765, 9.685, 6.34], [-7.942, 9.685, 6.34], [-4.765, 4.512, 6.34], [1.587, 4.512, 6.34], [-1.589, 4.512, 6.34], [-11.117, 10.354, 8.232], [-7.941, 10.354, 8.232], [-4.764, 5.181, 8.232], [-7.941, 5.181, 8.232], [-1.588, 5.181, 8.232], [-14.293, 10.354, 8.232], [1.588, 5.181, 8.232], [-11.117, 12.303, 8.232], [-7.941, 12.303, 8.232], [-4.764, 7.13, 8.232], [-7.941, 7.13, 8.232], [-1.588, 7.13, 8.232], [-14.293, 12.303, 8.232], [-1.588, 1.957, 8.232], [-12.703, 12.932, 9.109], [-9.533, 12.932, 9.11], [-6.353, 7.757, 9.114], [-9.529, 7.762, 9.106], [-3.182, 7.762, 9.104], [-0.004, 2.585, 9.11], [-3.171, 2.585, 9.107], [-12.706, 14.878, 9.102], [-12.704, 9.707, 9.102], [-6.352, 9.706, 9.105], [-9.53, 9.709, 9.104], [-6.354, 4.538, 9.109], [-0.0, 4.534, 9.103], [-3.177, 4.531, 9.102], [-12.7, 10.328, 10.988], [-9.543, 10.334, 10.992], [-6.356, 5.159, 11.006], [-6.348, 10.338, 10.987], [-3.189, 5.148, 10.995], [-12.722, 15.497, 10.991], [0.005, 5.148, 10.992], [-12.693, 12.275, 10.978], [-9.554, 12.28, 10.97], [-6.366, 7.108, 10.988], [-9.518, 7.112, 10.973], [-3.198, 7.092, 10.965], [-0.029, 1.924, 10.969], [0.012, 7.096, 10.979], [-11.123, 13.008, 11.822], [-11.128, 7.781, 11.802], [-4.774, 7.789, 11.838], [-7.946, 7.855, 11.787], [-1.598, 7.804, 11.716], [1.575, 2.599, 11.776], [-1.593, 2.64, 11.851], [-14.297, 9.726, 11.829], [-11.121, 9.668, 11.824], [-4.769, 9.683, 11.829], [-7.943, 9.738, 11.839], [-4.772, 4.501, 11.823], [1.582, 4.483, 11.819], [-1.592, 4.535, 11.826], [-1.6, 8.902, 14.423], [1.61, 10.663, 14.131], [1.591, 7.391, 14.607], [-4.736, 10.149, 14.235], [-1.586, 12.014, 14.487], [-7.96, 11.233, 14.064], [-4.936, 13.337, 14.648], [-8.034, 18.12, 14.638], [-7.94, 14.879, 14.306], [-11.092, 19.725, 14.34], [-11.13, 16.149, 14.067], [-0.35, 10.488, 17.137], [-0.397, 7.194, 17.228], [2.785, 9.11, 17.126], [-3.538, 11.875, 17.244], [-3.606, 8.592, 17.205], [-6.838, 13.249, 17.26], [-3.559, 15.206, 17.036], [-9.926, 14.755, 17.059], [-6.7, 16.572, 17.191], [-13.047, 16.119, 17.184], [-9.966, 17.986, 17.243], [-1.591, 8.799, 19.906], [1.585, 10.68, 19.906], [1.585, 7.388, 19.906], [-4.767, 10.21, 19.906], [-1.591, 12.09, 19.906], [-7.943, 11.62, 19.906], [-4.767, 13.501, 19.906], [-7.943, 18.204, 19.906], [-7.943, 14.912, 19.906], [-11.12, 19.614, 19.906], [-11.12, 16.323, 19.906], [-0.532, 10.523, 22.665], [-0.532, 7.231, 22.665], [2.644, 9.112, 22.665], [-3.708, 11.934, 22.665], [-3.708, 8.642, 22.665], [-6.885, 13.344, 22.665], [-3.708, 15.226, 22.665], [-10.061, 14.755, 22.665], [-6.885, 16.636, 22.665], [-13.237, 16.166, 22.665], [-10.061, 18.047, 22.665]]}, "work_of_adhesion_is_capped": "The calculated work to part is larger than the metal's own work of cohesion, so the work of adhesion is the latter. The work to part is the interface's, and a margin of under about 0.1 J/m² doesn't settle which would break first.", "run_times": ["search of a film's placings with PET-MAD (128 atoms): 62 s on 16 vCPUs (AMD EPYC).", "r²SCAN+rVV10 relaxation of a slab, 5 runs (44 to 128 atoms): 80 to 390 s each on 16 vCPUs (AMD EPYC, Intel Xeon).", "r²SCAN+rVV10 levels of a slab (128 atoms): 86 s on 16 vCPUs (AMD EPYC)."]}